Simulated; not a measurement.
{"material": "amorphous SiO₂/largely crystalline HfO₂ with an oxide layer of 50% Al and 50% P", "family": "dipole layers between amorphous silica and largely crystalline hafnia", "design": {"dopant": "P", "codopant": "Al", "share": 50}, "added_cations_1e14_per_cm2": {"Al": 3.63, "P": 3.63}, "method": "Learned potentials made this structure. NEP89 quenched the two films, and PET-MAD relaxed them, and then, with every mass set to 25 u, melted the middle of the stack at 5000 K, held it at 3200 K for 4.5 ps, cooled it to 1400 K in 9 ps and then to 100 K, and relaxed it. r²SCAN at 500 eV (PAW, Γ point, dipole correction) then relaxed it for up to 12 steps, towards 0.12 eV/Å. Atoms tagged 0 stayed where the potentials put them, and those tagged 2 moved as one body. The undoped stacks' and crystalline oxides' values were calculated beforehand in the DFT code, with the same PAW files. A threshold shift is the vacuum step of a blank, which is the same stack with a layer of HfO₂, less this stack's. In trials with P alone, no chain of bonds joined the silica to the hafnia in 3 of 16 cells. The shift of such a cell is that of two separate faces with the oxide between them, and not of a bonded gate stack.", "check_against_measurements": "This method missed its check: for six elements, differences between mean shifts were 0.32 V off, where 0.25 was allowed and predicting no change gives 0.44. That supports a large change's direction, and not its size. The other quantities are unchecked. Measured with Al alone, in other stacks: +40 mV for each 10¹⁴/cm² (Suarez-Segovia et al., IEEE Electron Device Letters), and +0.12 V for 0.56 nm of its oxide (Zheng et al., IEEE Transactions on Electron Devices, 2022). No measured shift was compared for P.", "limits": "There is no silicon channel, gate metal or fixed charge, and the layer was put at the interface by hand. The potentials have no explicit long-range electrostatics. PET-MAD's energies favour large dipoles more than r²SCAN's do, so it probably exaggerates differences between layers. The slab's free faces can set its gap. The melt's height is fixed by an assumed volume for each oxide, which the added thickness mostly repeats.", "note": "This is one small glass. Its step scatters from glass to glass by 0.6 to 1.2 V, depending on the layer, so only the mean of many is a prediction. A state's shares are as the DFT code divides it among the atoms, and another division would give other shares.", "zero_of_the_shifts": "The blank only adds HfO₂ to HfO₂, which should shift nothing, yet its vacuum step lies 0.26 ± 0.05 V from that of the stack with no layer, for an unknown cause. So the zero of these shifts is unsure by about that much, and those from the blank were mostly more negative than the measured ones. This layer's mean shift is negative from the blank and positive from the stack with no layer, so the calculation doesn't show which way it moves a threshold.", "threshold_shift_of_all_cells_V": {"mean": -0.025, "standard_error": 0.11, "cells": 124, "mean_from_the_stack_with_no_layer": 0.246}, "r2SCAN": {"vacuum_step_hafnia_less_silica_eV": -2.698, "slab_gap_eV": 3.58, "highest_filled_state_shares": {"Si": 0.04, "O": 0.96, "Hf": 0.0, "Al": 0.0, "P": 0.0}, "lowest_empty_state_shares": {"Si": 0.0, "O": 0.39, "Hf": 0.6, "Al": 0.0, "P": 0.0}, "threshold_shift_V": 0.903, "largest_force_left_eV_per_angstrom": 0.096, "dopants": {"Al": {"effective_coordination_number": 4.11, "oxygen_bond_angstrom": 1.778, "share_of_its_oxygens_on_Si": 0.15, "share_of_its_oxygens_on_Hf": 0.38}, "P": {"effective_coordination_number": 3.97, "oxygen_bond_angstrom": 1.539, "share_of_its_oxygens_on_Si": 0.19, "share_of_its_oxygens_on_Hf": 0.5}}, "Si_O_Si_bridges": 46, "oxygens_on_one_Si": 5, "O_O_bonds": 0}, "structure_from_the_learned_potentials": {"cell_angstrom": [10.5, 10.5, 29.0], "elements": "Si O O Si O O Si O O O O O O O O O O O Si Si O Si O O O O Si Si O O Si O O Si Si O Si O Si Si O O O O Si Si O O O O O O O Si Si O O O Si Si Si O O Si O O O Si O O O Si O O O O Hf O O O O Hf O O O O Hf O O O O O O Hf O Hf O O Hf O O O O Hf Hf Hf Hf Hf O Hf Hf Hf Hf O Hf Hf Hf O Hf O O O O Hf O Hf O O O O O O O O O O Hf O O Hf O Hf O O O Al O Al O Al O O O O O O P P P O O O O O Al O P O", "tags": "001001101000110110010000100110111011001001111000011011011100100101110101111211211112112222121222212212221121211121221122111221112212122211222112111111111111111111111111", "positions_angstrom": [[9.808, 4.388, 5.84], [6.827, 3.411, 7.634], [9.68, 7.236, 11.993], [0.954, 9.727, 6.288], [6.502, 7.398, 5.292], [4.948, 6.683, 9.659], [2.986, 4.49, 9.021], [2.878, 5.903, 8.196], [8.686, 7.591, 9.611], [0.759, 0.532, 5.302], [5.803, 4.938, 5.844], [9.678, 7.114, 7.295], [5.41, 5.595, 12.067], [2.525, 9.514, 14.856], [9.866, 4.404, 7.455], [3.148, 8.408, 9.048], [8.855, 1.733, 11.736], [4.779, 7.23, 7.129], [6.358, 0.833, 6.276], [8.505, 0.398, 10.939], [8.28, 4.0, 5.446], [10.03, 7.358, 5.732], [0.396, 3.266, 5.347], [7.738, 0.859, 7.174], [6.29, 4.318, 10.16], [0.888, 8.255, 5.606], [6.811, 3.658, 6.037], [10.04, 7.076, 10.376], [2.272, 9.86, 11.059], [4.859, 0.7, 6.992], [10.469, 4.252, 8.946], [3.247, 7.325, 11.479], [5.973, 2.649, 12.029], [3.263, 0.778, 7.426], [5.84, 3.382, 8.936], [3.294, 4.85, 10.589], [3.914, 7.117, 8.472], [10.159, 9.804, 7.31], [5.809, 1.385, 11.04], [6.037, 6.415, 6.487], [4.265, 3.652, 8.453], [0.15, 3.484, 12.298], [4.39, 0.712, 11.319], [1.533, 3.802, 8.868], [4.273, 6.088, 11.02], [0.844, 1.93, 6.152], [7.196, 6.24, 7.645], [6.655, 10.052, 5.294], [10.175, 5.834, 5.166], [2.088, 1.993, 11.318], [10.371, 5.617, 9.835], [2.39, 1.992, 6.715], [0.878, 7.928, 10.206], [2.928, 0.79, 10.652], [7.415, 8.677, 5.689], [6.922, 0.192, 11.195], [9.578, 3.258, 9.846], [3.077, 0.935, 9.035], [9.21, 0.554, 7.821], [8.287, 7.394, 8.064], [1.349, 2.438, 12.731], [6.299, 2.237, 5.431], [8.869, 8.301, 5.044], [2.404, 8.363, 10.506], [10.222, 1.77, 7.352], [8.116, 4.305, 11.894], [5.919, 1.854, 9.491], [6.449, 4.23, 11.9], [7.6, 8.695, 7.331], [8.992, 0.395, 9.407], [2.43, 9.941, 6.956], [9.286, 3.27, 11.46], [4.449, 5.514, 18.262], [8.067, 5.364, 18.266], [6.287, 5.742, 20.148], [6.285, 9.03, 23.944], [6.237, 4.41, 18.418], [10.181, 7.709, 19.592], [2.787, 9.032, 23.946], [9.808, 10.497, 20.341], [6.329, 0.366, 20.264], [8.165, 1.069, 19.666], [0.436, 9.804, 18.019], [4.532, 6.627, 21.942], [1.028, 4.089, 19.066], [2.384, 7.774, 19.801], [4.53, 2.629, 23.518], [9.783, 6.591, 23.903], [1.034, 9.351, 22.133], [2.784, 3.777, 23.956], [4.275, 5.103, 14.759], [6.281, 1.336, 23.889], [6.119, 4.341, 16.352], [2.784, 10.466, 22.413], [1.026, 1.381, 21.933], [6.286, 10.467, 22.416], [4.53, 1.376, 21.932], [9.876, 10.264, 15.826], [9.785, 10.471, 22.419], [9.785, 9.034, 23.951], [9.68, 5.254, 20.259], [4.535, 9.349, 22.127], [8.034, 1.38, 21.937], [4.535, 7.883, 23.523], [1.045, 9.392, 19.842], [6.167, 9.433, 17.777], [1.031, 2.629, 23.523], [2.994, 3.958, 18.507], [6.278, 3.778, 23.946], [1.053, 6.153, 19.781], [8.195, 6.695, 19.783], [9.581, 3.898, 18.508], [8.036, 7.883, 23.524], [4.062, 0.874, 15.513], [6.282, 5.217, 22.422], [2.782, 5.218, 22.428], [4.307, 6.837, 19.815], [2.875, 1.898, 18.335], [1.034, 7.885, 23.528], [9.782, 1.338, 23.894], [1.401, 1.167, 16.047], [10.212, 4.708, 16.752], [7.694, 2.998, 19.144], [9.784, 5.221, 22.429], [8.037, 6.629, 21.941], [9.218, 8.835, 17.154], [7.767, 8.067, 18.476], [5.165, 8.388, 19.102], [8.034, 4.103, 22.136], [8.038, 9.352, 22.131], [2.87, 5.273, 20.298], [2.784, 6.59, 23.899], [7.404, 8.908, 16.089], [2.78, 1.336, 23.884], [1.033, 4.104, 22.141], [6.287, 6.587, 23.894], [6.401, 8.343, 14.539], [5.158, 0.583, 17.965], [4.529, 4.1, 22.131], [8.032, 2.631, 23.523], [9.781, 3.78, 23.955], [4.392, 1.157, 19.653], [2.756, 10.478, 20.266], [1.03, 6.632, 21.945], [8.014, 10.471, 18.032], [2.686, 4.423, 14.92], [9.838, 1.952, 18.174], [0.846, 10.374, 14.628], [4.777, 9.002, 16.132], [2.932, 1.78, 16.541], [6.269, 6.466, 15.016], [9.31, 9.649, 11.622], [10.201, 7.197, 16.406], [4.903, 9.588, 13.861], [1.542, 6.165, 17.72], [2.307, 3.279, 13.72], [3.982, 9.9, 15.079], [9.429, 8.589, 12.739], [0.606, 5.947, 16.497], [4.803, 3.167, 19.308], [1.46, 5.694, 15.264], [0.054, 8.926, 13.671], [6.49, 4.258, 13.832], [8.042, 8.456, 13.397], [0.097, 0.812, 17.105], [2.919, 3.573, 16.481], [5.786, 4.974, 14.957], [0.811, 1.089, 13.406]]}, "structure_after_r2SCAN": {"cell_angstrom": [10.5, 10.5, 29.0], "elements": "Si O O Si O O Si O O O O O O O O O O O Si Si O Si O O O O Si Si O O Si O O Si Si O Si O Si Si O O O O Si Si O O O O O O O Si Si O O O Si Si Si O O Si O O O Si O O O Si O O O O Hf O O O O Hf O O O O Hf O O O O O O Hf O Hf O O Hf O O O O Hf Hf Hf Hf Hf O Hf Hf Hf Hf O Hf Hf Hf O Hf O O O O Hf O Hf O O O O O O O O O O Hf O O Hf O Hf O O O Al O Al O Al O O O O O O P P P O O O O O Al O P O", "tags": "001001101000110110010000100110111011001001111000011011011100100101110101111211211112112222121222212212221121211121221122111221112212122211222112111111111111111111111111", "positions_angstrom": [[9.808, 4.388, 5.84], [6.827, 3.411, 7.634], [9.677, 7.137, 11.939], [0.954, 9.727, 6.288], [6.502, 7.398, 5.292], [4.943, 6.658, 9.654], [2.978, 4.482, 9.006], [2.878, 5.903, 8.196], [8.692, 7.563, 9.608], [0.759, 0.532, 5.302], [5.803, 4.938, 5.844], [9.678, 7.114, 7.295], [5.419, 5.563, 12.047], [2.446, 9.337, 14.718], [9.866, 4.404, 7.455], [3.164, 8.408, 9.056], [8.808, 1.666, 11.714], [4.779, 7.23, 7.129], [6.358, 0.833, 6.276], [8.469, 0.334, 10.909], [8.28, 4.0, 5.446], [10.03, 7.358, 5.732], [0.396, 3.266, 5.347], [7.738, 0.859, 7.174], [6.28, 4.282, 10.14], [0.888, 8.255, 5.606], [6.811, 3.658, 6.037], [10.051, 7.013, 10.328], [2.243, 9.815, 11.059], [4.859, 0.7, 6.992], [10.467, 4.195, 8.931], [3.245, 7.291, 11.476], [5.958, 2.588, 11.98], [3.263, 0.778, 7.426], [5.829, 3.354, 8.917], [3.288, 4.826, 10.579], [3.914, 7.117, 8.472], [10.159, 9.804, 7.31], [5.785, 1.326, 10.993], [6.037, 6.415, 6.487], [4.265, 3.652, 8.453], [0.12, 3.398, 12.271], [4.367, 0.662, 11.296], [1.536, 3.775, 8.849], [4.27, 6.059, 11.009], [0.844, 1.93, 6.152], [7.196, 6.24, 7.645], [6.655, 10.052, 5.294], [10.175, 5.834, 5.166], [2.054, 1.945, 11.228], [10.359, 5.541, 9.844], [2.39, 1.992, 6.715], [0.89, 7.862, 10.175], [2.91, 0.729, 10.622], [7.415, 8.677, 5.689], [6.885, 0.115, 11.136], [9.581, 3.18, 9.817], [3.079, 0.902, 9.025], [9.21, 0.554, 7.821], [8.287, 7.394, 8.064], [1.321, 2.34, 12.642], [6.299, 2.237, 5.431], [8.869, 8.301, 5.044], [2.401, 8.324, 10.498], [10.222, 1.77, 7.352], [8.112, 4.246, 11.853], [5.897, 1.818, 9.454], [6.445, 4.17, 11.854], [7.6, 8.695, 7.331], [8.989, 0.357, 9.398], [2.43, 9.941, 6.956], [9.263, 3.194, 11.423], [4.403, 5.32, 18.089], [8.035, 5.188, 18.074], [6.262, 5.56, 19.961], [6.257, 8.842, 23.731], [6.214, 4.221, 18.278], [10.146, 7.521, 19.462], [2.758, 8.845, 23.733], [9.776, 10.306, 20.137], [6.303, 0.164, 20.059], [8.143, 0.888, 19.456], [0.388, 9.603, 17.816], [4.503, 6.44, 21.729], [0.998, 3.921, 18.836], [2.361, 7.582, 19.594], [4.502, 2.442, 23.305], [9.755, 6.404, 23.69], [1.005, 9.164, 21.92], [2.755, 3.59, 23.743], [4.258, 5.005, 14.655], [6.253, 1.149, 23.676], [6.072, 4.16, 16.229], [2.756, 10.279, 22.2], [0.997, 1.194, 21.72], [6.257, 10.28, 22.203], [4.501, 1.189, 21.719], [9.798, 10.179, 15.657], [9.756, 10.284, 22.206], [9.757, 8.847, 23.738], [9.648, 5.059, 20.045], [4.506, 9.162, 21.914], [8.006, 1.193, 21.724], [4.507, 7.696, 23.31], [1.008, 9.198, 19.631], [6.134, 9.255, 17.573], [1.003, 2.442, 23.31], [2.976, 3.761, 18.333], [6.25, 3.591, 23.733], [1.022, 5.97, 19.564], [8.176, 6.526, 19.563], [9.551, 3.725, 18.292], [8.008, 7.696, 23.31], [4.013, 0.694, 15.313], [6.253, 5.03, 22.209], [2.754, 5.031, 22.215], [4.266, 6.654, 19.611], [2.857, 1.713, 18.143], [1.006, 7.698, 23.315], [9.753, 1.151, 23.68], [1.37, 0.992, 15.904], [10.168, 4.547, 16.542], [7.659, 2.816, 18.948], [9.755, 5.034, 22.216], [8.008, 6.442, 21.728], [9.154, 8.69, 16.88], [7.758, 7.882, 18.237], [5.151, 8.178, 18.889], [8.006, 3.916, 21.923], [8.009, 9.165, 21.918], [2.83, 5.078, 20.102], [2.756, 6.403, 23.686], [7.333, 8.796, 15.863], [2.751, 1.149, 23.671], [1.004, 3.917, 21.928], [6.258, 6.4, 23.68], [6.314, 8.174, 14.348], [5.135, 0.402, 17.762], [4.501, 3.913, 21.918], [8.003, 2.444, 23.31], [9.753, 3.593, 23.742], [4.368, 0.963, 19.447], [2.721, 10.286, 20.056], [1.001, 6.445, 21.732], [7.972, 10.29, 17.84], [2.674, 4.309, 14.783], [9.806, 1.766, 18.037], [0.802, 10.253, 14.486], [4.708, 8.824, 15.949], [2.905, 1.623, 16.34], [6.273, 6.331, 14.975], [9.273, 9.57, 11.577], [10.11, 7.032, 16.156], [4.795, 9.383, 13.664], [1.438, 6.06, 17.518], [2.318, 3.138, 13.619], [3.907, 9.717, 14.896], [9.38, 8.482, 12.658], [0.536, 5.8, 16.281], [4.787, 2.965, 19.147], [1.427, 5.561, 15.074], [-0.014, 8.804, 13.614], [6.486, 4.158, 13.752], [7.977, 8.311, 13.271], [0.063, 0.646, 16.955], [2.892, 3.417, 16.317], [5.762, 4.855, 14.869], [0.786, 0.976, 13.284]]}, "run_times": ["melt and quench of 2 cells with the learned potential PET-MAD, 64 runs (168 atoms): 2,604 to 7,128 s each on 4 vCPUs (AMD EPYC, Intel Xeon).", "r²SCAN relaxation, 127 runs (168 atoms): 114 to 1,436 s each on 16 vCPUs (AMD EPYC, Intel Xeon).", "HSE06 single point, 4 runs (168 atoms): 409 to 771 s each on 16 vCPUs (AMD EPYC, Intel Xeon)."]}